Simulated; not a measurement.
{"formula": "NaHgPO4", "space_group": "Cmcm", "property": "surface energy and band edges", "of": {"face": "(1 1 0)", "termination": "half a plane of Na, with O at 1.18 Å beneath it as cut"}, "method": {"name": "r²SCAN on a slab", "program": "dft"}, "notes": ["The cut leaves half of one plane on each side, and a face that ends in a whole plane can have very different values.", "The cut breaks 16.8 Na–O (2.36 to 2.42 Å) bonds per nm², for the two new faces together.", "The slab is bare and stoichiometric. A learned potential (PET-OMat) chose its cut and starting positions, from which r²SCAN relaxed it.", "The values leave out spin–orbit coupling.", "The remaining notes are on the crystal's structure and ground state.", "The gap in r²SCAN is typically 20 to 30% too narrow, by our tests."], "caution": "Some of these results are doubtful; see the notes after them.", "structure": {"cell": {"a": 5.858, "b": 9.394, "c": 6.464}, "sites": [["Na", "4a", 0, 0, 0], ["Hg", "4c", 0, 0.3059, 0.25], ["P", "4c", 0, 0.6391, 0.25], ["O", "8f", 0, 0.254, 0.5645], ["O", "8g", 0.2151, 0.5468, 0.25]], "relaxed_in": "r²SCAN", "starting_structure": "a calculated one from the Materials Project", "slab": {"atoms": 84, "thickness_A": 14.9, "surface_cell": {"a": 6.46, "b": 11.07, "gamma": 90.0}}}, "values": {"surface_energy_J_per_m2": null, "ionisation_energy_eV": null, "electron_affinity_eV": null}, "ground_state": {"method": "r²SCAN", "program": "dft", "energy_above_hull_meV_per_atom": 0, "magnetic_order": "none"}, "notes_on_the_results": {"notes": ["More than 3.5 Å below the face, neighbouring atoms move 0.5 Å against each other as the slab relaxes, so it may no longer be a piece of this crystal. So its figures are unreliable, and none is given as a value."], "on_the_method": {"known_error": "None applies, since it gives no value."}}, "run_times": {"this_property": ["The learned potential PET-OMat, first guess at the structure, which DFT may not use (14 atoms): 10 s on 4 vCPUs (AMD EPYC).", "The learned potential PET-OMat, screening and relaxations of candidate slabs, 3 runs (at most 128 atoms): from 1.9 min (1 face) to 7.8 min (13 faces) on 16 vCPUs, summing to 14 min.", "r²SCAN relaxation in a fixed cell, 4 runs (cell with vacuum): from 16 s (70 atoms, 9 k-points, 6 steps) to 93 s (84 atoms, 6 k-points, 10 steps) on 16 vCPUs, summing to 2.8 min.", "r²SCAN relaxation in a fixed cell (56 atoms, 6 k-points, cell with vacuum, 6 steps): 66 s on 4 vCPUs (Intel Xeon 6975P-C).", "r²SCAN single point, 4 runs (cell with vacuum): from 24 s (42 atoms, 16 k-points) to 77 s (70 atoms, 16 k-points) on 16 vCPUs (Intel Xeon), summing to 3.2 min.", "r²SCAN single point, 6 runs: from 10 s (14 atoms, 96 k-points) to 46 s (42 atoms, 6 k-points, cell with vacuum) on 4 vCPUs, summing to 2.5 min.", "r²SCAN single point with band energies, 2 runs (cell with vacuum): 37 s (84 atoms, 12 k-points, bands at 14 k-points) and 41 s (70 atoms, 16 k-points, bands at 22 k-points) on 16 vCPUs (AMD EPYC).", "r²SCAN single point with band energies (14 atoms, 48 k-points, bands at 1 k-point): 12 s on 4 vCPUs (Intel Xeon).", "HSE06 single point with band energies (14 atoms, 48 k-points, bands at 2 k-points): 16 s on 16 vCPUs (AMD EPYC).", "HSE06 single point, 2 runs (cell with vacuum): 41 s (56 atoms, 4 k-points) and 59 s (42 atoms, 6 k-points) on 16 vCPUs.", "Together these used 6.4 vCPU-hours.", "These runs were for 3 cuts of its faces together."]}}